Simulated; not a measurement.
{"formula": "Rb2MnGeTe4", "space_group": "I-42m", "property": "magnetic ground state among collinear orders", "method": {"name": "r²SCAN+rVV10", "program": "dft", "known_error": "On insulators without a U in our tests, it told rightly whether a magnet has a net moment or is an antiferromagnet in 124 of 135, missed measured ordered moments by 0.4 μB on average, and gave an order to 9 of 22 that really have none. Its competing phases and elements may have used any of our builds. Put on one zero, their energies agreed within 0.13 meV per atom in nine of ten, but about one magnetic run in fifty ended in another state."}, "notes": ["The moments are spins alone, and a site's is that within a sphere whose radius is about 0.4 of its atom's shortest bond.", "The values with spin–orbit coupling rest on a further run, with no atom moved and the spins started along c. All the others leave it out.", "Without a U, the gap in r²SCAN+rVV10 of a compound with moments on an open d shell can be several times too narrow.", "With spin–orbit coupling a gap in r²SCAN+rVV10 is usually too narrow, so it needn't be nearer the real one than the gap without."], "caution": "Some of these results are doubtful; see the notes after them.", "values": {"magnetic_order": "antiferromagnetic", "kind_of_order_is_decided_in_this_method": true, "net_moment_μB_per_formula_unit": 0.0, "site_moments_μB": {"Mn": [4.41, -4.41]}, "with_spin_orbit": {"sizes_of_spin_moments_μB": {"Mn": 4.41}}, "without_it_on_the_same_k_points": {"sizes_of_spin_moments_μB": {"Mn": 4.41}}, "list_of_orders": [{"order": "the ground state's order (spins opposed in all of the Mn–Mn pairs at 7.11 Å and half at 7.14 Å)", "energy_meV_per_magnetic_atom": -14.5}, {"order": "spins opposed in none of the Mn–Mn pairs at 7.11 Å and all at 7.14 Å", "energy_meV_per_magnetic_atom": -8.1}, {"order": "spins opposed in none of the Mn–Mn pairs at 7.11 Å and half at 7.14 Å", "energy_meV_per_magnetic_atom": -4.6}, {"order": "parallel spins", "energy_meV_per_magnetic_atom": 0}]}, "structure": {"cell": {"a": 8.757, "c": 7.114}, "sites": [["Rb", "4c", 0, 0.5, 0], ["Mn", "2a", 0, 0, 0], ["Ge", "2b", 0, 0, 0.5], ["Te", "8i", 0.1632, 0.1632, 0.2667]], "relaxed_in": "r²SCAN+rVV10", "starting_structure": "a calculated one from the Alexandria database"}, "ground_state": {"method": "r²SCAN+rVV10", "program": "dft", "energy_above_hull_meV_per_atom": 0}, "notes_on_the_results": {"notes": ["By their coarse meshes of k-points, the list's energies can be several meV off.", "Spins are opposed in all of the Mn–Mn pairs at 7.11 Å and in half at 7.14 Å. The spins form alternating (101) layers, 5.5 Å apart. With its spins parallel, the net moment is 5.00 μB per formula unit, which counts the spin outside the spheres too.", "This is the lowest state found from four collinear starts. The list's distances and energies, per Mn, are from rougher runs with fewer k-points, on the structure relaxed from parallel spins. With the full k-points, and relaxed only where that promised a gain, this state lies 14.7 meV per Mn below parallel spins. Relaxing this order promised next to no gain, so its structure is the one to which the parallel start relaxed."]}}